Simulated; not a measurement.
{"series": "an adatom's exchange into the top layer, as the crystal changes (dopant: Mg; its sublattice: cation sites; face: (10-10); cover: none)", "what_changes": "the crystal", "about": "These values are gathered from the members' own records, and the series may have further members that aren't given here. A pair of members is compared in the methods that have both. The methods disagree on it if two put it in opposite orders, each by more than any stated margin, and it's otherwise too close to tell if one is within that margin. Signs are counted likewise. A percentage is null where the mean size is within the margin. Agreement between methods doesn't show that they're right.", "quantities": [{"quantity": "the barrier from the lowest earlier minimum on the surface to the saddle, in eV", "methods_and_checks": ["Plane-wave PAW DFT on slabs in the DFT code, with no zero-point terms. A learned potential proposed the structures, r²SCAN+rVV10 converged them, and any other method is a single point on those. This sort of step hasn't been checked against measurements. Where 17 of our saddles' energies from the gas were set against experiments, mostly for small molecules on silicon and metals, r²SCAN+rVV10 was off by 0.38 eV on average (70% of their mean size), and too low in 16. On the same structures the error was 0.30 eV (55%) in rev-vdW-DF2, 0.28 eV (51%) in RPBE. RPBE has no dispersion term, so can put a state that dispersion binds, as it does a large adsorbed molecule, far too high. The methods' agreement is therefore also counted without it."], "members": [{"member": "AlN", "note": "Its own record lists a doubt. ", "r²SCAN+rVV10": 1.66, "HSE06-D3(BJ)": 1.65, "rev-vdW-DF2": 1.63, "RPBE": 1.55, "ωB97M-V": 1.69}, {"member": "GaN", "r²SCAN+rVV10": 0.67, "HSE06-D3(BJ)": 0.72, "rev-vdW-DF2": 0.69, "RPBE": 0.66, "ωB97M-V": 0.68}, {"member": "InN", "r²SCAN+rVV10": 0.82, "HSE06-D3(BJ)": 0.82, "rev-vdW-DF2": 0.83, "RPBE": 0.76}], "agreement": {"margin": 0.03, "all methods but RPBE": {"on_each_member's_sign": {"agree": 3, "disagree": 0}, "on_each_pair's_order": {"agree": 3, "disagree": 0}}, "all methods": {"on_each_member's_sign": {"agree": 3, "disagree": 0}, "on_each_pair's_order": {"agree": 3, "disagree": 0}}, "HSE06-D3(BJ) against r²SCAN+rVV10": {"on_each_member's_sign": {"agree": 3, "disagree": 0}, "on_each_pair's_order": {"agree": 3, "disagree": 0}, "mean_difference": 0.0133, "mean_absolute_difference_as_percent_of_the_mean_size": 1.9, "mean_absolute_difference_in_changes_between_members_as_percent_of_their_mean_size": 6.1}, "rev-vdW-DF2 against r²SCAN+rVV10": {"on_each_member's_sign": {"agree": 3, "disagree": 0}, "on_each_pair's_order": {"agree": 3, "disagree": 0}, "mean_difference": 0.0, "mean_absolute_difference_as_percent_of_the_mean_size": 1.9, "mean_absolute_difference_in_changes_between_members_as_percent_of_their_mean_size": 5.1}, "ωB97M-V against r²SCAN+rVV10": {"on_each_member's_sign": {"agree": 2, "disagree": 0}, "on_each_pair's_order": {"agree": 1, "disagree": 0}, "mean_difference": 0.02, "mean_absolute_difference_as_percent_of_the_mean_size": 1.7, "mean_absolute_difference_in_changes_between_members_as_percent_of_their_mean_size": 2.0}, "RPBE against r²SCAN+rVV10": {"on_each_member's_sign": {"agree": 3, "disagree": 0}, "on_each_pair's_order": {"agree": 3, "disagree": 0}, "mean_difference": -0.06, "mean_absolute_difference_as_percent_of_the_mean_size": 5.7, "mean_absolute_difference_in_changes_between_members_as_percent_of_their_mean_size": 10.1}}}, {"quantity": "the largest rise on the whole way from the reactants to the products, any desorption included, in eV", "methods_and_checks": ["Plane-wave PAW DFT on slabs in the DFT code, with no zero-point terms. A learned potential proposed the structures, r²SCAN+rVV10 converged them, and any other method is a single point on those. This sort of step hasn't been checked against measurements. Where 17 of our saddles' energies from the gas were set against experiments, mostly for small molecules on silicon and metals, r²SCAN+rVV10 was off by 0.38 eV on average (70% of their mean size), and too low in 16. On the same structures the error was 0.30 eV (55%) in rev-vdW-DF2, 0.28 eV (51%) in RPBE. RPBE has no dispersion term, so can put a state that dispersion binds, as it does a large adsorbed molecule, far too high. The methods' agreement is therefore also counted without it."], "members": [{"member": "AlN", "note": "Its own record lists a doubt. ", "r²SCAN+rVV10": 1.66, "HSE06-D3(BJ)": 1.65, "rev-vdW-DF2": 1.63, "RPBE": 1.55, "ωB97M-V": 1.69}, {"member": "GaN", "r²SCAN+rVV10": 0.67, "HSE06-D3(BJ)": 0.72, "rev-vdW-DF2": 0.69, "RPBE": 0.66, "ωB97M-V": 0.68}, {"member": "InN", "r²SCAN+rVV10": 0.82, "HSE06-D3(BJ)": 0.82, "rev-vdW-DF2": 0.83, "RPBE": 0.76}], "agreement": {"margin": 0.03, "all methods but RPBE": {"on_each_member's_sign": {"agree": 3, "disagree": 0}, "on_each_pair's_order": {"agree": 3, "disagree": 0}}, "all methods": {"on_each_member's_sign": {"agree": 3, "disagree": 0}, "on_each_pair's_order": {"agree": 3, "disagree": 0}}, "HSE06-D3(BJ) against r²SCAN+rVV10": {"on_each_member's_sign": {"agree": 3, "disagree": 0}, "on_each_pair's_order": {"agree": 3, "disagree": 0}, "mean_difference": 0.0133, "mean_absolute_difference_as_percent_of_the_mean_size": 1.9, "mean_absolute_difference_in_changes_between_members_as_percent_of_their_mean_size": 6.1}, "rev-vdW-DF2 against r²SCAN+rVV10": {"on_each_member's_sign": {"agree": 3, "disagree": 0}, "on_each_pair's_order": {"agree": 3, "disagree": 0}, "mean_difference": 0.0, "mean_absolute_difference_as_percent_of_the_mean_size": 1.9, "mean_absolute_difference_in_changes_between_members_as_percent_of_their_mean_size": 5.1}, "ωB97M-V against r²SCAN+rVV10": {"on_each_member's_sign": {"agree": 2, "disagree": 0}, "on_each_pair's_order": {"agree": 1, "disagree": 0}, "mean_difference": 0.02, "mean_absolute_difference_as_percent_of_the_mean_size": 1.7, "mean_absolute_difference_in_changes_between_members_as_percent_of_their_mean_size": 2.0}, "RPBE against r²SCAN+rVV10": {"on_each_member's_sign": {"agree": 3, "disagree": 0}, "on_each_pair's_order": {"agree": 3, "disagree": 0}, "mean_difference": -0.06, "mean_absolute_difference_as_percent_of_the_mean_size": 5.7, "mean_absolute_difference_in_changes_between_members_as_percent_of_their_mean_size": 10.1}}}, {"quantity": "the reaction energy, in eV", "methods_and_checks": ["Plane-wave PAW DFT on slabs in the DFT code, with no zero-point terms. A learned potential proposed the structures, r²SCAN+rVV10 converged them, and any other method is a single point on those. This sort of step hasn't been checked against measurements. Where 17 of our saddles' energies from the gas were set against experiments, mostly for small molecules on silicon and metals, r²SCAN+rVV10 was off by 0.38 eV on average (70% of their mean size), and too low in 16. On the same structures the error was 0.30 eV (55%) in rev-vdW-DF2, 0.28 eV (51%) in RPBE. RPBE has no dispersion term, so can put a state that dispersion binds, as it does a large adsorbed molecule, far too high. The methods' agreement is therefore also counted without it."], "members": [{"member": "AlN", "note": "Its own record lists a doubt. ", "r²SCAN+rVV10": 0.43, "HSE06-D3(BJ)": 0.46, "rev-vdW-DF2": 0.48, "RPBE": 0.41, "ωB97M-V": 0.45}, {"member": "GaN", "r²SCAN+rVV10": -0.97, "HSE06-D3(BJ)": -1.04, "rev-vdW-DF2": -0.99, "RPBE": -1.04, "ωB97M-V": -1.12}, {"member": "InN", "r²SCAN+rVV10": -1.18, "HSE06-D3(BJ)": -1.38, "rev-vdW-DF2": -1.18, "RPBE": -1.32}], "agreement": {"margin": 0.03, "all methods but RPBE": {"on_each_member's_sign": {"agree": 3, "disagree": 0}, "on_each_pair's_order": {"agree": 3, "disagree": 0}}, "all methods": {"on_each_member's_sign": {"agree": 3, "disagree": 0}, "on_each_pair's_order": {"agree": 3, "disagree": 0}}, "HSE06-D3(BJ) against r²SCAN+rVV10": {"on_each_member's_sign": {"agree": 3, "disagree": 0}, "on_each_pair's_order": {"agree": 3, "disagree": 0}, "mean_difference": -0.08, "mean_absolute_difference_as_percent_of_the_mean_size": 11.6, "mean_absolute_difference_in_changes_between_members_as_percent_of_their_mean_size": 14.3}, "rev-vdW-DF2 against r²SCAN+rVV10": {"on_each_member's_sign": {"agree": 3, "disagree": 0}, "on_each_pair's_order": {"agree": 3, "disagree": 0}, "mean_difference": 0.01, "mean_absolute_difference_as_percent_of_the_mean_size": 2.7, "mean_absolute_difference_in_changes_between_members_as_percent_of_their_mean_size": 4.3}, "ωB97M-V against r²SCAN+rVV10": {"on_each_member's_sign": {"agree": 2, "disagree": 0}, "on_each_pair's_order": {"agree": 1, "disagree": 0}, "mean_difference": -0.065, "mean_absolute_difference_as_percent_of_the_mean_size": 12.1, "mean_absolute_difference_in_changes_between_members_as_percent_of_their_mean_size": 12.1}, "RPBE against r²SCAN+rVV10": {"on_each_member's_sign": {"agree": 3, "disagree": 0}, "on_each_pair's_order": {"agree": 3, "disagree": 0}, "mean_difference": -0.0767, "mean_absolute_difference_as_percent_of_the_mean_size": 8.9, "mean_absolute_difference_in_changes_between_members_as_percent_of_their_mean_size": 7.5}}}]}